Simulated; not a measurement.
{"formula": "LiClO4·3H2O", "space_group": "P6_3mc", "property": "surface energy and band edges", "of": {"face": "(0 0 0 1)", "terminations": ["3 O, with O3H6 at 0.36 Å beneath it as cut", "O, with Li at 0.25 Å beneath it as cut"]}, "method": {"name": "r²SCAN+rVV10 on a slab", "program": "dft"}, "notes": ["The cut breaks 6.1 Li–O (2.08 Å) bonds per nm², for the two new faces together.", "The slab's two sides differ, so its energy and stress are their means, and any pair of numbers is in the order of the terminations.", "The slab is bare and stoichiometric. A learned potential (PET-OMat) chose its cut.", "The remaining notes are on the crystal's structure and ground state.", "The gap in r²SCAN+rVV10 is typically 20 to 30% too narrow, by our tests."], "caution": "Some of these results are doubtful; see the notes after them.", "values": {"mean_surface_energy_J_per_m2": null, "ionisation_energy_eV": null, "electron_affinity_eV": null}, "structure": {"cell": {"a": 7.566, "c": 5.254}, "sites": [["Li", "2a", 0, 0, 0], ["H", "12d", 0.0653, 0.3345, 0.2561], ["Cl", "2b", "1/3", "2/3", 0.7268], ["O", "2b", "1/3", "2/3", 0.4525], ["O", "6c", 0.1227, 0.8773, 0.2499], ["O", "6c", 0.4375, 0.5625, 0.8218]], "relaxed_in": "r²SCAN+rVV10", "starting_structure": "a measured one from the Crystallography Open Database", "slab": {"atoms": 90, "thickness_A": 15.8, "surface_cell": {"a": 7.57, "b": 7.57, "gamma": 120.0}}}, "ground_state": {"method": "r²SCAN+rVV10", "program": "dft", "energy_above_hull_meV_per_atom": 9, "magnetic_order": "none"}, "notes_on_the_results": {"notes": ["Those differ slightly, which adds to the error of any difference between the runs, and can by itself fail a check.", "As cut, the slab has an electric field inside, from a polar cut or from charge that passes between its sides, and it wasn't relaxed. Another termination of this face needn't have one. Such a field tilts a slab's levels, and makes its energy depend on its thickness. So its figures are unreliable, and none is given as a value.", "The remaining notes are on the crystal's structure and ground state.", "Its volume ends 7% smaller than in the measured structure from which it began. The calculation leaves out thermal and zero-point expansion."], "on_the_method": {"known_error": "None applies, since it gives no value."}}, "run_times": {"this_property": ["The learned potential PET-OMat, first guess at the structure, which DFT may not use (30 atoms): 11 s on 4 vCPUs (AMD EPYC).", "The learned potential PET-OMat, screening and relaxations of candidate slabs, 6 runs: from 3.1 min (at most 128 atoms, 1 face) to 9.7 min (at most 200 atoms, 5 faces) on 16 vCPUs (AMD EPYC), summing to 35 min.", "r²SCAN+rVV10 relaxation in a fixed cell, 6 runs (cell with vacuum): from 25 s (60 atoms, 12 k-points, 7 steps) to 69 s (90 atoms, 8 k-points, 13 steps) on 16 vCPUs (Intel Xeon), summing to 4.6 min.", "r²SCAN+rVV10 single point, 15 runs: from 14 s (90 atoms, 3 k-points, cell with vacuum) to 4.5 min (150 atoms, 64 k-points, cell with vacuum) on 16 vCPUs, summing to 16 min.", "r²SCAN+rVV10 single point, 7 runs: from 12 s (30 atoms, 45 k-points) to 36 s (60 atoms, 6 k-points, cell with vacuum) on 4 vCPUs (Intel Xeon), summing to 3.3 min.", "r²SCAN+rVV10 single point with band energies, 3 runs (cell with vacuum): from 42 s (90 atoms, 12 k-points, bands at 22 k-points) to 88 s (150 atoms, 8 k-points, bands at 18 k-points) on 16 vCPUs, summing to 3.4 min.", "r²SCAN+rVV10 single point with band energies (30 atoms, 36 k-points, bands at 1 k-point): 14 s on 4 vCPUs (Intel Xeon).", "HSE06 single point, 4 runs: from 11 s (30 atoms, 36 k-points) to 68 s (90 atoms, 3 k-points, cell with vacuum) on 16 vCPUs, summing to 2.6 min.", "r²SCAN+rVV10 single point, 2 runs (150 atoms, cell with vacuum): 5.4 min (9 k-points) and 21 min (64 k-points) on 16 vCPUs (Intel Xeon).", "Together these used 24 vCPU-hours.", "These runs were for 8 cuts of its faces together."]}}